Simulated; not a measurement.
{"step": "Si–H → bare Si + H in a nearby bond", "site": "a dangling bond on Si, backed by two Si and one O", "place": "0.6 Å into the Si from interface 2, the lower (001) face of Si under HfSiO₄", "stack": "HfSiO₄ on Si(001)", "series": ["H that leaves one passivated site, to end in a nearby bond (at H120, a dangling bond on Si, backed by two Si and one O) in a stack of HfSiO₄ on Si(001), by the charge", "the step X–H → bare X + H in a nearby bond (X is the site's own atom), at the dangling bonds in a stack of HfSiO₄ on Si(001)"], "model": "The clean cell has 234 atoms and is 10.9 × 10.9 Å in the plane. It repeats 17 Å of Si and 16 Å of amorphous HfSiO₄, with no vacuum. The cell is a periodic stack of 17 Å of Si(001), at its own r²SCAN lattice in the plane, and 16 Å of amorphous HfSiO₄, of about 5.5 g/cm³. The channel's two faces have 24 Si–O and 4 Si–H bonds, and 2 Si–Si between their own atoms. The film has just enough oxygen to close every shell. The learned potentials NEP89 and PET-MAD melted the film and cooled it over about 160 ps, with restraints that kept the faces' chosen bonds, the layers and a small dipole, and kept it from crystallising. It was chosen from several such quenches for a clean gap and a weak field in the channel, in r²SCAN. r²SCAN made and undid 24 defects in it, to let it settle, and relaxed its atoms and its period. A real interface has many local structures, and this is only one model.", "method": "Plane-wave PAW DFT in our DFT code, with waves that fade out about a cutoff of 510 eV and end at 561, the one k-point (¼, ¼, ¼) and 0.01 eV of Gaussian smearing. A model of springs sketched routes for this step, with its possible partners and the sides from which they meet. A learned potential followed those, and proposed 4 routes. The meta-GGA r²SCAN took a single point at each one's top, and relaxed the ends of each, with all atoms free in a fixed lattice. It ran a climbing-image nudged elastic band of five inner images on 2 of them, and the one with about the lowest top is given, with a preference for the named bonds and for low ends. The screened hybrid HSE06 then relaxed that route's ends and band again. The values in the double range-separated hybrid HISS are single points on HSE06's structures. The values in the GGA RPBE are single points on r²SCAN's structures. The periodic images of each stage's fitted dipole are removed by this study's own model of layered dielectrics. Every functional's start, top and end were solved with a search for lower electronic states. This is one step at one site of one model, and another mechanism can be lower. The energies have no vibrations, tunnelling or temperature.", "known_errors": "Against 10 measured activation energies of H₂'s reaction with dangling bonds and of the H's loss, with zero-point terms, HSE06 was 0.35 eV off on average (16% of their size). That missed our marks, but beat predicting no change between like cases. The others' mean misses were: HISS 0.36 eV (17%), r²SCAN 0.39 eV (18%). At the Si and Ge of a channel, its barriers counted from H₂ in the gas were on average 0.33 eV too low (21%), and its energies to free an H atom 0.48 eV too high (18%). Some of the measured barriers count from H₂ dissolved in the oxide, which could move that first error by 0.1 eV (6%) either way. Those are all in Si, SiGe, SiC or SiO₂, and no other material's, passivant's or step's energy was checked. In 162 cases drawn at random, a wider search from another seed found a top over 0.1 eV lower in r²SCAN for 11, by up to 1.05 eV (65% of its barrier). In 124 cases, VASP's r²SCAN barrier on the same structures differed by 0.01 eV on average (0.9%).", "notes": ["In r²SCAN another route's end, with the products placed otherwise, lies 0.14 eV under this one's, so the barrier from there is that much higher."], "conventions": "The reaction energy is the end's less the start's. Each is this route's own local minimum, with the reactants or the products side by side, and their lowest form can lie well under it. Atoms keep their numbers in the clean stack, but for added ones and the site's own H, which follow those, and z runs across the layers. Each near atom is given in one periodic image, so a bond may cross the cell's edge. An IAO charge is an atom's charge in our DFT code's intrinsic atomic orbitals.", "bonds_in_HSE06": {"broken": ["Si1–Si9", "Si2–H235"], "formed": ["Si1–H235", "Si9–H235"]}, "barrier_eV": {"HSE06": 2.75, "HISS": 3.01, "r²SCAN": 2.68, "RPBE": 2.54}, "reverse_barrier_eV": {"HSE06": 0.52, "HISS": 0.61, "r²SCAN": 0.52, "RPBE": 0.46}, "reaction_energy_eV": {"HSE06": 2.23, "HISS": 2.4, "r²SCAN": 2.16, "RPBE": 2.08}, "agreement_of_the_functionals": {"spread_of_the_barrier": "0.47 eV, or 17% of HSE06's barrier", "all_give_the_reaction_energy_one_sign": true}, "paths": {"HSE06": {"distance_along_it_angstrom": [0.0, 0.82, 1.79, 2.28, 3.24, 4.13, 4.88], "uncorrected_energy_eV": [0.0, 0.36, 2.11, 2.02, 2.75, 2.36, 2.23], "lengths_angstrom": {"Si1–Si9": [2.34, 2.34, 2.35, 2.34, 2.62, 3.1, 3.08], "Si1–H235": [4.09, 3.33, 2.78, 2.68, 1.84, 1.57, 1.57], "Si2–H235": [1.48, 1.48, 1.54, 1.65, 2.13, 2.83, 3.26], "Si9–H235": [3.17, 2.69, 1.81, 1.6, 1.52, 1.59, 1.63]}}, "r²SCAN": {"distance_along_it_angstrom": [0.0, 0.79, 1.7, 2.26, 3.18, 4.07, 4.8], "uncorrected_energy_eV": [0.0, 0.3, 1.99, 1.98, 2.68, 2.28, 2.16], "lengths_angstrom": {"Si1–Si9": [2.34, 2.34, 2.36, 2.34, 2.63, 3.11, 3.09], "Si1–H235": [4.1, 3.37, 2.82, 2.64, 1.83, 1.58, 1.57], "Si2–H235": [1.48, 1.48, 1.51, 1.64, 2.14, 2.83, 3.25], "Si9–H235": [3.17, 2.74, 1.89, 1.61, 1.53, 1.59, 1.63]}}}, "hydrogen's_vibrations_in_r²SCAN": {"moving_atoms_with_all_others_held": ["H235"], "harmonic_modes_per_cm": {"start": [647, 731, 2234], "top": ["234i", 674, 1987], "end": [650, 810, 2006]}, "zero_point_energy_to_add_eV": {"barrier": {"H": -0.059, "D": -0.042}, "reverse_barrier": {"H": -0.05, "D": -0.035}, "reaction_energy": {"H": -0.009, "D": -0.006}}}, "rates": {"about": "Estimates as (kT/h) exp(−barrier/kT), with any zero-point term above, and with no entropy or tunnelling. They are for atoms that already lie as at that end, so the supply of a reactant isn't in them. A barrier under 0.15 eV has none, nor has a path with no top between its ends, or an end that is held or that lies over a dip. The isotope ratio is from the harmonic partition functions of the modes above. An error of 0.1 eV is a factor of 18 at 125 °C, and of 6 at 400 °C.", "forward at 125 °C": {"log10_per_second": {"HSE06": -21.1, "HISS": -24.4, "r²SCAN": -20.3, "RPBE": -18.5}, "spread_in_decades": 5.9, "rate_over_that_with_D_for_every_moving_H": 1.8}, "forward at 400 °C": {"log10_per_second": {"HSE06": -7.0, "HISS": -8.9, "r²SCAN": -6.5, "RPBE": -5.4}, "spread_in_decades": 3.5, "rate_over_that_with_D_for_every_moving_H": 1.6}, "reverse at 125 °C": {"log10_per_second": {"HSE06": 7.0, "HISS": 5.8, "r²SCAN": 7.0, "RPBE": 7.7}, "spread_in_decades": 1.9, "rate_over_that_with_D_for_every_moving_H": 1.7}, "reverse at 400 °C": {"log10_per_second": {"HSE06": 9.6, "HISS": 9.0, "r²SCAN": 9.6, "RPBE": 10.1}, "spread_in_decades": 1.1, "rate_over_that_with_D_for_every_moving_H": 1.5}}, "electrons_in_HSE06": {"gap of Si, eV": 1.13, "start": {"iao_charges": {"H235": -0.12, "Si2": 0.67, "Si1": 1.08, "Si9": -0.17}}, "top": {"iao_charges": {"H235": 0.01, "Si2": 0.24, "Si1": 1.14, "Si9": 0.01}, "localised orbitals over the valence edge of Si": [{"eV": -0.04, "spin": "both", "filling": 1.0, "largest_shares": {"Si2": 0.39, "Si10": 0.11, "Si9": 0.07}}]}, "end": {"iao_charges": {"H235": -0.17, "Si2": 0.23, "Si1": 1.28, "Si9": 0.12}, "localised orbitals over the valence edge of Si": [{"eV": -0.07, "spin": "both", "filling": 1.0, "largest_shares": {"Si2": 0.38, "Si9": 0.1, "Si10": 0.07}}]}}, "ends_in_HSE06": {"start": [{"atom": "H235", "bonds_angstrom": {"Si2": 1.476}}, {"atom": "Si2", "bonds_angstrom": {"H235": 1.476, "O117": 1.648, "Si9": 2.318, "Si10": 2.32}, "bond_angles_degrees": [106.5, 107.2, 107.9, 108.0, 111.4, 115.6]}, {"atom": "Si1", "bonds_angstrom": {"O119": 1.608, "O118": 1.637, "Si9": 2.337, "Si16": 2.353}, "bond_angles_degrees": [105.4, 106.3, 107.6, 110.1, 111.3, 116.0]}, {"atom": "Si9", "bonds_angstrom": {"Si2": 2.318, "Si17": 2.328, "Si18": 2.331, "Si1": 2.337}, "bond_angles_degrees": [101.4, 102.3, 109.1, 110.0, 115.4, 117.5]}], "end": [{"atom": "H235", "bonds_angstrom": {"Si1": 1.569, "Si9": 1.634}, "bond_angles_degrees": [148.0]}, {"atom": "Si2", "bonds_angstrom": {"O117": 1.692, "Si9": 2.324, "Si10": 2.391}, "bond_angles_degrees": [90.1, 98.3, 99.3]}, {"atom": "Si1", "bonds_angstrom": {"H235": 1.569, "O119": 1.581, "O118": 1.603, "Si16": 2.315}, "bond_angles_degrees": [95.8, 100.0, 108.7, 108.7, 115.6, 124.6]}, {"atom": "Si9", "bonds_angstrom": {"H235": 1.634, "Si2": 2.324, "Si18": 2.331, "Si17": 2.333}, "bond_angles_degrees": [88.5, 92.5, 109.9, 116.7, 118.9, 120.0]}]}, "near_atoms_in_HSE06_angstrom": {"start": {"H235": [2.03, 0.82, -1.01], "Si9": [0.1, 0.05, 1.38], "Si1": [-1.48, -1.02, 0.03], "Si2": [1.33, 1.52, 0.09], "O119": [-0.69, -1.52, -1.28], "O118": [-2.58, 0.06, -0.52], "O117": [0.25, 2.57, -0.58], "Si17": [-1.25, 1.48, 2.62], "Si18": [1.53, -1.37, 2.56], "O210": [1.92, -0.74, -2.73], "Hf230": [0.54, -2.2, -2.6], "Si6": [-3.72, 1.13, -0.04], "Si3": [-0.69, 3.86, -0.21], "Si16": [-2.64, -2.68, 1.22], "Si10": [2.9, 2.79, 1.23], "Si228": [2.65, 0.28, -3.76], "Si30": [-2.61, 0.06, 3.93], "Si27": [0.14, -2.73, 3.89], "O148": [2.75, 1.9, -3.46], "Si26": [2.87, 0.02, 3.9], "Si25": [0.14, 2.74, 4.01], "Si22": [-3.98, -1.34, 2.61], "Si19": [-1.27, -4.08, 2.55], "O123": [4.2, -2.04, -1.77], "Si20": [1.56, 4.07, 2.71], "Si8": [-4.4, -3.6, -0.03]}, "top, those over 0.1 Å from the start": {"H235": [0.0, 0.0, 0.0], "Si9": [0.27, 0.22, 1.48], "Si2": [1.5, 1.47, -0.3]}, "end, those over 0.1 Å from the start": {"H235": [-0.63, -0.8, 0.94], "Si9": [0.42, 0.34, 1.48], "Si1": [-1.71, -1.22, -0.11], "Si2": [1.41, 1.41, -0.33], "O119": [-0.78, -1.56, -1.34], "Si16": [-2.75, -2.79, 1.24], "Si10": [2.79, 2.67, 1.16], "Si8": [-4.49, -3.67, -0.05]}}, "other_routes_in_r²SCAN": ["Its top lies 0.05 eV over the given one's."], "run_times": ["r²SCAN relaxation in our DFT code (234 atoms): 97 s on 16 vCPUs (AMD EPYC).", "r²SCAN single point with a search for lower states in our DFT code, 4 runs (234 atoms): 191 to 789 s each on 16 vCPUs (AMD EPYC, Intel Xeon).", "sketches of the reaction's routes from a model of springs: 3 s on 2 vCPUs (Intel Xeon).", "searches for saddles and their ends with a learned potential, and not DFT (234 atoms): 33 s on one shared H100.", "r²SCAN single point in our DFT code, 4 runs (234 atoms): 71 to 103 s each on 16 vCPUs (AMD EPYC 9755, Intel Xeon 6975P-C).", "r²SCAN relaxation of a reaction's end in our DFT code, 8 runs (234 atoms): 99 to 308 s each on 16 vCPUs (AMD EPYC, Intel Xeon).", "r²SCAN elastic band in our DFT code, 2 runs (234 atoms): 1,738 to 2,204 s each on 16 vCPUs (AMD EPYC 9755, Intel Xeon).", "HSE06 relaxation in our DFT code (234 atoms): 419 s on 16 vCPUs (AMD EPYC).", "HSE06 single point with a search for lower states in our DFT code (234 atoms): 46 s on one H200.", "HSE06 relaxation of a reaction's end in our DFT code, 2 runs (234 atoms): 658 to 1,058 s each on 16 vCPUs (AMD EPYC 9755, Intel Xeon).", "HSE06 elastic band in our DFT code (234 atoms): 3,927 s on 32 vCPUs (AMD EPYC 9755).", "HSE06 single point with a search for lower states in our DFT code, 3 runs (234 atoms): 48 to 49 s each on one H100.", "HISS single point with a search for lower states in our DFT code, 4 runs (234 atoms): 66 to 94 s each on one H100.", "RPBE single point with a search for lower states in our DFT code, 4 runs (234 atoms): 123 to 231 s each on 16 vCPUs (AMD EPYC, AMD EPYC 9755, Intel Xeon).", "r²SCAN displacements of hydrogen in our DFT code, 3 runs (234 atoms): 226 to 397 s each on 16 vCPUs (Intel Xeon)."]}